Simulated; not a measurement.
{"formula": "Ba8SrPd4", "space_group": "C2/m", "property": "magnetic ground state among collinear orders", "method": {"name": "r²SCAN", "program": "dft", "known_error": "On metals with no moment on V to Ni or in an f shell in our tests, it told rightly whether a magnet has a net moment or is an antiferromagnet in 4 of 7, gave moments to 7 of 18 that have no magnetic order, and made weak magnets' moments several times too large. Its competing phases and elements may have used any of our builds. Put on one zero, their energies agreed within 0.13 meV per atom in nine of ten, but about one magnetic run in fifty ended in another state."}, "notes": ["The moments are spins alone, and a site's is that within a sphere whose radius is about 0.4 of its atom's shortest bond."], "caution": "Some of these results are doubtful; see the notes after them.", "structure": {"cell": {"a": 22.675, "b": 4.626, "c": 15.524, "beta": 131.75}, "sites": [["Ba", "4i", 0.0402, 0, 0.7361], ["Ba", "4i", 0.2933, 0, 0.9325], ["Ba", "4i", 0.3366, 0, 0.6563], ["Ba", "4i", 0.3606, 0, 0.4014], ["Sr", "2a", 0, 0, 0], ["Pd", "4i", 0.1478, 0, 0.4678], ["Pd", "4i", 0.335, 0, 0.1735]], "relaxed_in": "r²SCAN", "starting_structure": "a calculated one from the Alexandria database"}, "values": {"magnetic_order": "ferromagnetic", "kind_of_order_is_decided_in_this_method": false, "net_moment_μB_per_formula_unit": 0.51, "magnetisation_T": 0.01, "site_moments_μB": {"Sr": 0.07}, "spin_polarisation_at_fermi_level_percent": -13, "list_of_orders": [{"order": "parallel spins", "energy_meV_per_magnetic_atom": 0}, {"order": "no moments", "energy_meV_per_magnetic_atom": 12.9}]}, "ground_state": {"method": "r²SCAN", "program": "dft", "energy_above_hull_meV_per_atom": 22}, "notes_on_the_results": {"notes": ["By their coarse meshes of k-points, the list's energies can be several meV off.", "The polarisation is averaged over about 0.1 eV, and is negative since it favours the minority spin.", "The magnetic order is undecided, since no order with opposed spins was tried. The values are for parallel spins. DFT often gives a metal weak moments that the real one lacks, so this one's may not be real.", "This is the lowest state found from two collinear starts. The list's distances and energies, per Sr, are from rougher runs with fewer k-points, on the structure relaxed from parallel spins. With the full k-points, and relaxed only where that promised a gain, the best other state lies 6.4 meV per Sr higher. Most of the moment lies outside the spheres of the atoms that count as magnetic, so these energies aren't couplings between those atoms' spins."]}}